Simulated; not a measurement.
{"formula": "Cs2Ag2TiS4", "space_group": "P4_2/mcm", "property": "Bader charges", "method": {"name": "r²SCAN+rVV10, with Bader's analysis of the density", "program": "our DFT code", "known_error": "In our tests on over 100 crystals, our DFT code's and VASP's mean charges of an element differed by 0.01 e in the median, and by about 0.3 e at most, in perchlorates, where our DFT code's match a calculation with all the electrons."}, "notes": ["A Bader charge is not an oxidation state: in a salt it's usually smaller, and in an alloy it also counts how the atoms share the space.", "Our own script averages the atoms' charges, and gives any maximum of the density on a bond between two like atoms of a non-metal or metalloid to those atoms.", "The remaining notes are on the crystal's structure and ground state.", "r²SCAN+rVV10 puts Cu's and Ag's filled d levels too high, so such a compound's gap is typically 0.6 to 1.1 eV too narrow, and can close."], "structure": {"cell": {"a": 6.005, "c": 13.597}, "sites": [["Cs", "4i", 0.2714, 0.2714, 0], ["Ag", "4e", 0, 0.5, 0.25], ["Ti", "2b", 0, 0, 0.25], ["S", "8o", 0.2158, 0.2158, 0.3513]], "relaxed_in": "r²SCAN+rVV10", "starting_structure": "a measured one from the Crystallography Open Database"}, "values": {"mean_charges_e": {"Cs": 0.81, "Ag": 0.33, "Ti": 1.74, "S": -1.01}, "mean_basin_volumes_Å3": {"Cs": 35.5, "Ag": 21.8, "Ti": 9.8, "S": 30.2}}, "ground_state": {"method": "r²SCAN+rVV10", "program": "our DFT code", "energy_above_hull_meV_per_atom": 0, "magnetic_order": "none"}, "run_times": {"this_property": ["Our DFT code, r²SCAN+rVV10 single point with Bader charges (18 atoms, 72 k-points): 48 s on 4 vCPUs (AMD EPYC)."]}}